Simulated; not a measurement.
{"material": "amorphous Si₄₂S₅₈", "family": "infrared chalcogenide glasses", "design": {"base": "S", "second": "Si", "second_percent": 42, "third": null, "third_percent": 0, "fourth": null, "fourth_percent": 0}, "nominal_atomic_percent": {"S": 58.0, "Si": 42.0}, "method": "One cell of this glass, which learned potentials quenched from the melt and DFT then relaxed. One cell's values scatter about the glass's. The melts were cooled under a load, which was chosen to bring six trial glasses near their measured densities. So fast a quench leaves more disorder than a real glass has, and the composition may really crystallise or unmix. VASP then calculated the cells in r²SCAN+rVV10 at one k-point, without spin. A cell counts as relaxed if no force is over 0.15 eV/Å. A learned potential proposes how the ions follow a strain or a field, and directions in which it slides are pinned. That can leave one cell's modulus a fifth too high. The moduli are Voigt's averages, an upper bound. Neighbours are counted within 0.4 Å of the sum of their covalent radii but not across four-membered rings, and their means are over the atoms. The mean bond length averages each kind of bond's median. The formation energy is from the elements' crystals and molecules, whose runs had their own cutoff and k-meshes, with no correction. The electrons' responses are plain r²SCAN's. The spectrum is of independent electrons on a finer mesh, with the empty bands raised by HSE06's shift. Tauc's line is fitted where α is 100,000 to 400,000 per cm. The index is at 1550 nm, from that spectrum alone. The index leaves out the defects' absorption, below the Tauc gap or under 0.25 eV in r²SCAN. A nearly gapless cell's index can be a fifth from the others'.", "check_against_measurements": {"summary": "Against measurements on chalcogenide films and glasses, this method's mean error, and its root-mean-square error in a change, were: density 3% low and 4% (32 cases, and 1 with no value); Young's modulus 14% low and 20% (32 cases); index 7% high and 11% (18 cases); dielectric constant κ 4% high and 24% (8 cases, and 2 with no value); Tauc gap 22% low and 29% (27 cases). Over amorphous materials of all sorts, they were 1% high and 2% for 50 bond lengths, and 1% high and 13% for 53 coordination numbers. Between like materials the Tauc gap did no better than predicting no change. There were too few cases to judge dielectric constant κ. No formation energy or thermal conductivity was compared.", "properties": {"density": {"bar": "met", "least_change_taken_as_resolved": "10%"}, "Young's modulus": {"bar": "missed, with an error in a change of 20%, against a bar of 13% and 44% for predicting no change", "least_change_taken_as_resolved": "22%"}, "refractive index": {"bar": "missed, with an error in a change of 11%, against a bar of 3.5% and 22% for predicting no change", "least_change_taken_as_resolved": "13%"}, "mean bond length": {"bar": "missed, with an error in a change of 2.7% among films, against a bar of 2% and 22% for predicting no change", "least_change_taken_as_resolved": "4%"}, "mean coordination number": {"bar": "missed, with an error in a change of 13% (15% among films), against a bar of 10% and 69% for predicting no change", "least_change_taken_as_resolved": "17%"}}, "failed": {"Tauc gap, between like materials": "an error in a change of 29%, against a bar of 9% and 24% for predicting no change"}}, "atoms_in_the_cell": {"S": 58, "Si": 42}, "density_g_per_cm3": 1.781, "youngs_modulus_gpa": 20.495, "mean_coordination": 2.84, "mean_bond_length_angstrom": 2.181, "formation_energy_ev_per_atom": -0.517, "static_dielectric_constant": 5.355, "refractive_index": 2.007, "tauc_gap_ev": 2.893, "bulk_modulus_gpa": 12.88, "shear_modulus_gpa": 8.299, "electronic_dielectric_constant": 3.895, "hse06_gap_between_levels_at_gamma_ev": 1.604, "failures": [], "structure_from_the_learned_potential": {"cubic_cell_side_angstrom": 14.097, "positions_angstrom": {"S": [[0.966, 2.856, 11.278], [12.748, 2.829, 6.208], [1.636, 4.311, 2.984], [11.056, 11.231, 5.366], [2.252, 11.332, 10.136], [6.963, 12.438, 10.137], [2.775, 12.932, 4.657], [12.785, 7.274, 13.652], [11.291, 5.816, 4.608], [8.948, 2.764, 13.982], [13.0, 10.923, 10.738], [8.11, 10.023, 4.71], [9.956, 11.825, 2.094], [10.641, 8.723, 2.603], [8.361, 1.678, 10.548], [3.451, 7.786, 6.224], [1.824, 1.714, 0.432], [8.053, 0.479, 2.035], [9.137, 10.155, 8.238], [7.792, 6.257, 5.868], [1.294, 1.983, 8.035], [12.355, 8.91, 7.737], [13.828, 5.091, 8.905], [11.006, 7.926, 10.593], [11.699, 2.423, 9.674], [4.681, 4.799, 4.804], [12.167, 3.902, 13.431], [4.055, 1.591, 9.925], [10.176, 13.123, 9.859], [1.344, 9.789, 13.145], [0.178, 8.495, 4.935], [9.146, 5.445, 1.932], [4.371, 0.661, 2.625], [0.585, 11.392, 6.756], [5.972, 3.274, 12.437], [2.592, 11.966, 1.194], [11.274, 0.529, 0.135], [2.542, 6.479, 12.115], [9.367, 6.812, 13.275], [8.922, 3.16, 4.81], [9.809, 1.394, 7.227], [5.195, 11.121, 12.939], [11.003, 10.115, 13.323], [3.254, 4.792, 9.228], [4.511, 0.142, 13.037], [4.056, 11.15, 7.215], [7.833, 9.794, 0.567], [8.1, 12.853, 6.769], [6.349, 7.521, 3.179], [8.272, 13.196, 13.089], [10.193, 4.856, 7.683], [5.498, 11.458, 2.525], [5.17, 9.482, 9.75], [11.482, 2.904, 2.636], [1.485, 4.997, 6.221], [0.479, 8.131, 10.306], [0.815, 7.576, 1.93], [6.562, 7.896, 11.874]], "Si": [[9.531, 5.028, 5.637], [9.891, 9.974, 1.021], [11.117, 2.622, 0.602], [4.301, 2.008, 11.988], [8.465, 12.092, 8.683], [12.674, 5.484, 0.776], [7.54, 7.878, 13.752], [8.36, 13.731, 11.067], [4.353, 10.76, 0.819], [2.311, 8.895, 4.794], [2.995, 8.368, 12.969], [9.973, 10.419, 3.707], [11.207, 2.995, 7.626], [7.962, 4.116, 3.151], [2.36, 3.002, 12.885], [0.247, 3.712, 7.341], [2.589, 5.162, 13.807], [0.854, 10.087, 11.113], [3.907, 1.285, 0.651], [5.427, 3.081, 0.432], [1.664, 5.83, 8.202], [0.223, 9.271, 6.906], [7.413, 2.505, 1.561], [6.547, 5.657, 4.18], [5.898, 7.061, 1.106], [0.905, 5.521, 1.347], [9.131, 11.019, 6.248], [4.555, 5.139, 1.053], [11.128, 5.072, 2.597], [3.296, 9.969, 8.846], [2.362, 2.884, 9.642], [2.08, 8.153, 7.894], [10.032, 1.2, 9.292], [11.015, 8.041, 12.742], [4.029, 8.471, 0.949], [9.151, 0.596, 0.232], [3.483, 5.451, 3.116], [4.876, 9.265, 11.868], [3.776, 12.698, 2.798], [2.471, 11.099, 5.752], [2.79, 7.736, 2.791], [12.69, 9.0, 9.832]]}}, "structure_relaxed_by_dft": {"cubic_cell_side_angstrom": 14.15, "positions_angstrom": {"S": [[1.019, 2.956, 11.289], [12.905, 2.792, 6.27], [1.674, 4.486, 3.041], [11.11, 11.234, 5.366], [2.235, 11.26, 10.19], [6.982, 12.577, 10.099], [2.583, 12.813, 4.66], [12.815, 7.298, 13.751], [11.521, 5.76, 4.494], [9.197, 2.919, 13.813], [13.034, 10.789, 10.783], [8.122, 10.144, 4.746], [9.965, 11.854, 2.086], [10.613, 8.743, 2.627], [8.275, 1.801, 10.419], [3.483, 7.767, 6.288], [1.611, 1.935, 0.443], [8.095, 0.538, 2.016], [9.193, 10.317, 8.278], [8.019, 6.394, 5.742], [1.404, 1.962, 8.114], [12.407, 8.748, 7.78], [13.98, 5.079, 8.925], [11.071, 7.823, 10.664], [11.651, 2.577, 9.711], [4.788, 4.967, 4.798], [12.484, 3.873, 13.425], [4.12, 1.578, 10.12], [10.159, 13.34, 9.912], [1.333, 9.726, 13.181], [0.227, 8.323, 4.964], [9.228, 5.451, 1.955], [3.773, 0.684, 2.757], [0.536, 11.218, 6.826], [6.034, 3.063, 12.729], [2.496, 11.821, 1.183], [11.252, 0.489, 0.107], [2.74, 6.527, 12.175], [9.366, 6.815, 13.335], [9.044, 3.244, 4.773], [9.916, 1.483, 7.188], [5.21, 11.235, 12.96], [11.004, 10.088, 13.374], [3.374, 4.777, 9.283], [4.215, 0.108, 13.273], [4.003, 11.151, 7.236], [7.842, 9.833, 0.565], [8.21, 12.997, 6.755], [6.445, 7.564, 3.101], [8.11, 13.544, 13.092], [10.383, 4.977, 7.584], [5.455, 11.738, 2.456], [5.174, 9.514, 9.771], [11.57, 2.862, 2.475], [1.611, 4.942, 6.267], [0.512, 8.034, 10.334], [0.906, 7.706, 1.876], [6.649, 8.044, 11.875]], "Si": [[9.716, 5.092, 5.525], [9.904, 10.002, 1.041], [11.199, 2.603, 0.39], [4.283, 1.977, 12.215], [8.518, 12.265, 8.689], [12.777, 5.452, 0.735], [7.572, 7.934, 13.777], [8.319, 13.937, 11.069], [4.401, 10.861, 0.797], [2.332, 8.833, 4.835], [3.074, 8.44, 13.027], [9.987, 10.473, 3.713], [11.304, 3.071, 7.623], [7.992, 4.041, 3.054], [2.337, 3.095, 12.951], [0.343, 3.676, 7.386], [2.64, 5.226, 13.873], [0.842, 9.992, 11.147], [3.664, 1.384, 0.756], [5.464, 2.968, 0.705], [1.776, 5.771, 8.244], [0.208, 9.1, 6.943], [6.726, 2.186, 2.517], [6.726, 5.699, 4.128], [5.942, 7.049, 1.064], [0.952, 5.627, 1.355], [9.183, 11.13, 6.267], [4.606, 5.108, 1.052], [11.208, 4.982, 2.516], [3.294, 9.95, 8.873], [2.47, 2.88, 9.716], [2.101, 8.098, 7.963], [10.001, 1.34, 9.267], [11.032, 8.02, 12.816], [4.144, 8.568, 0.954], [9.114, 0.875, 0.193], [3.577, 5.549, 3.106], [4.931, 9.366, 11.906], [3.576, 12.724, 2.763], [2.418, 11.016, 5.785], [2.868, 7.818, 2.767], [12.746, 8.872, 9.88]]}}, "run_times": ["melt and quench on a learned NEP in LAMMPS, and an anneal on PET-MAD-S 1.6, 6 runs (100 atoms): 1,188 to 1,248 s each on 4 vCPUs (AMD EPYC).", "r²SCAN+rVV10 relaxation in VASP, 6 runs (100 atoms): 406 to 1,847 s each on 16 vCPUs (AMD EPYC, Intel Xeon).", "r²SCAN response to a field in VASP, 4 runs (100 atoms): 776 to 1,971 s each on 16 vCPUs (AMD EPYC, Intel Xeon).", "r²SCAN+rVV10 force constants in VASP, 4 runs (100 atoms): 605 to 999 s each on 16 vCPUs (AMD EPYC).", "r²SCAN+rVV10 elastic constants in VASP, 5 runs (100 atoms): 831 to 1,583 s each on 16 vCPUs (AMD EPYC, Intel Xeon).", "HSE06 levels in VASP, 4 runs (100 atoms): 114 to 150 s each on 16 vCPUs (AMD EPYC, Intel Xeon).", "r²SCAN optical spectrum in VASP, 4 runs (100 atoms): 305 to 587 s each on 16 vCPUs (AMD EPYC, Intel Xeon).", "r²SCAN+rVV10 elastic constants in VASP, with no result: 1,158 s on 16 vCPUs (AMD EPYC)."]}